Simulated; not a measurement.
{"material": "Rh2P", "structure_type": "space group Fm-3m", "space_group": "Fm-3m (225)", "method": "Plane-wave PAW DFT, on a perfect, fully ordered crystal. r²SCAN, PBEsol and RPBE each relaxed it at 0 K within its space group, and searched its primitive cell for a lower electronic or magnetic state. Each keeps its own lattice. The main method is r²SCAN, whose lattice and moments any further method takes, with no such search. Spin–orbit coupling is left out unless it's named. The linearised Boltzmann equation was solved with harmonic phonons and their couplings from density-functional perturbation theory. It leaves out thermal expansion, anharmonicity, defects, and scattering by other electrons or by spins. A mean resistivity is that of the mean conductivity. A mean free path is the Fermi surface's ρλ over the resistivity, unless it's weighted by the current.", "lab_check": "This method missed its lab check. At room temperature the main method differed from the measured phonon-limited resistivities of 10 compounds by a factor of 1.6 on average (7 too low). Studies of one compound can differ by 70%. It differed from 16 less certain values, most of which include defects' resistance, by a factor of 1.9 on average (15 too low).", "conventional_cell_by_method": {"r²SCAN": {"a_A": 5.5073}, "PBEsol": {"a_A": 5.4836}, "RPBE": {"a_A": 5.5757}}, "primitive_cell_in_r²SCAN": {"vectors_A": [[0.0, 2.7537, 2.7537], [2.7537, 0.0, 2.7537], [2.7537, 2.7537, 0.0]], "fractional_sites": [["Rh", 0.25, 0.25, 0.25], ["Rh", 0.75, 0.75, 0.75], ["P", 0.0, 0.0, 0.0]]}, "by_method": {"r²SCAN": {"resistivity_uohm_cm": {"295 K": 3.87, "373 K": 5.05, "673 K": 9.46}, "at_295_K": {"mean_free_path_nm": 24.8, "current_weighted_mean_free_path_nm": 25.3}, "on_the_0_K_Fermi_surface": {"electron_phonon_coupling": 0.183, "transport_coupling": 0.171, "log_mean_phonon_meV": 19.8, "squared_plasma_energy_eV2": 46.9}}, "PBEsol": {"resistivity_uohm_cm": {"295 K": 3.8, "373 K": 4.96, "673 K": 9.3}, "at_295_K": {"mean_free_path_nm": 25.0, "current_weighted_mean_free_path_nm": 25.5}, "on_the_0_K_Fermi_surface": {"electron_phonon_coupling": 0.178, "transport_coupling": 0.166, "log_mean_phonon_meV": 20.0, "squared_plasma_energy_eV2": 46.3}}, "RPBE": {"resistivity_uohm_cm": {"295 K": 4.4, "373 K": 5.72, "673 K": 10.7}, "at_295_K": {"mean_free_path_nm": 22.4, "current_weighted_mean_free_path_nm": 22.8}, "on_the_0_K_Fermi_surface": {"electron_phonon_coupling": 0.184, "transport_coupling": 0.171, "log_mean_phonon_meV": 18.5, "squared_plasma_energy_eV2": 41.8}}, "r²SCAN with spin–orbit coupling": {"resistivity_uohm_cm": {"295 K": 3.96, "373 K": 5.17, "673 K": 9.7}, "at_295_K": {"mean_free_path_nm": 24.3, "current_weighted_mean_free_path_nm": 24.8}, "on_the_0_K_Fermi_surface": {"electron_phonon_coupling": 0.184, "transport_coupling": 0.173, "log_mean_phonon_meV": 19.8, "squared_plasma_energy_eV2": 46.3}}}, "mean_resistivity_at_295_K": {"range_across_methods_as_percent_of_their_mean": 15.0, "over_copper's_in_the_same_functional": {"r²SCAN": 2.33, "PBEsol": 2.34, "RPBE": 2.36, "r²SCAN with spin–orbit coupling": 2.39}}, "convergence_in_r²SCAN_at_295_K": {"meshes": {"electrons": [20, 20, 20], "phonons": [4, 4, 4], "scattering": [20, 20, 20]}, "compared_with": {"electrons": [30, 30, 30], "phonons": [6, 6, 6], "scattering": [28, 28, 28]}, "largest_change_of_the_resistivity_along_an_axis_percent": 0.0}, "run_times": ["r²SCAN relaxation of the crystal, with a search for lower electronic states, in the DFT code (3 atoms): 43 s on 32 vCPUs (Intel Xeon).", "PBEsol relaxation of the crystal, with a search for lower electronic states, in the DFT code (3 atoms): 21 s on 32 vCPUs (AMD EPYC 9755).", "RPBE relaxation of the crystal, with a search for lower electronic states, in the DFT code (3 atoms): 18 s on 32 vCPUs (Intel Xeon).", "r²SCAN phonons and phonon-limited resistivity, in the DFT code, 3 runs (3 atoms): 33 to 88 s each on one H100.", "PBEsol phonons and phonon-limited resistivity, in the DFT code, 2 runs (3 atoms): 33 to 38 s each on one H100.", "RPBE phonons and phonon-limited resistivity, in the DFT code, 2 runs (3 atoms): 37 to 40 s each on one H100.", "r²SCAN with spin–orbit coupling phonons and phonon-limited resistivity, in the DFT code, 2 runs (3 atoms): 74 to 79 s each on one H100."]}